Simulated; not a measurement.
{"formula": "Cu3CrF8", "space_group": "C2", "property": "altermagnetism and spin splitting", "method": {"name": "r²SCAN+U (U = 3 eV on Cu and 1 eV on Cr)", "program": "dft", "known_error": "Its classing of a given order agreed with a second analysis for all 137 antiferromagnets in our tests, so it is as sure as the calculated order and structure."}, "notes": ["These values belong to the calculated collinear order, which may well not be the real one, and another order would have others.", "The remaining notes are on the crystal's structure and ground state.", "r²SCAN+U can choose the wrong magnetic order, or give one to a crystal that really has none.", "With a U, an order of the d orbitals can distort a crystal far more than it really does."], "caution": "The crystal's structure or ground state is in some doubt; see the notes after the results.", "structure": {"cell": {"a": 5.307, "b": 9.713, "c": 6.045, "beta": 92.67}, "sites": [["Cu", "2a", 0, 0, 0], ["Cu", "4c", 0.2427, 0.2512, 0.7555], ["Cr", "2b", 0, 0.9897, 0.5], ["F", "2a", 0, 0.1966, 0], ["F", "2a", 0, 0.8003, 0], ["F", "2b", 0, 0.1902, 0.5], ["F", "2b", 0, 0.7928, 0.5], ["F", "4c", 0.2256, 0.004, 0.756], ["F", "4c", 0.2402, 0.4776, 0.7031]], "relaxed_in": "r²SCAN+U (U = 3 eV on Cu and 1 eV on Cr)", "starting_structure": "a calculated one from the Alexandria database"}, "values": {"is_altermagnet": false, "largest_spin_moment_within_a_sphere_μB": 2.38}, "ground_state": {"method": "r²SCAN+U", "program": "dft", "energy_above_hull_meV_per_atom": 103, "magnetic_order": "antiferromagnetic", "kind_of_order_is_decided_in_this_method": false}, "notes_on_the_results": {"notes": ["In the calculated order, spins are opposed in all of the Cr–Cu1 pairs at 3.02 Å and in none of the Cu1–Cu2 pairs at 3.11 Å. An element's sites are numbered as they come in the structure. The real crystal's pattern can be another.", "It isn't an altermagnet, since a translation takes one spin's atoms to the other's, which makes the two spins' bands the same at every k-point. None of the orders that were searched is one.", "The remaining notes are on the crystal's structure and ground state.", "The crystal's relaxation began in space group C222 with 12 atoms in the primitive cell, and didn't keep that symmetry.", "The lowest calculated mixture of competing phases rests on the fitted energy of Cu, with which that metal's compounds are usually off by 0.1 eV for each of its atoms, and seldom by over 0.3. Alloys and other metal-rich compounds of Cu are left out in r²SCAN+U, and one of them might lower the mixture.", "The magnetic order is undecided, since the lowest states are too close to rank with confidence.", "The pattern of the opposed spins is in doubt, since the order that was lowest in rougher runs seems to lack a change of structure by which the ground state gained.", "The crystal comes out as a metal with its U, which suits insulators: a U favours moments, and an order of charges or orbitals that would open a gap can be missed."]}}